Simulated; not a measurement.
{"formula": "LaYIr", "space_group": "C2/m", "property": "electric field gradients and quadrupole couplings", "method": {"name": "r²SCAN", "program": "dft", "known_error": "These runs use's own PAW data, which differ from the ground state's."}, "notes": ["The gradients are for atoms at rest. Vzz is the tensor's principal value of largest size. A coupling is the size of eQVzz/h, for the isotope's tabulated quadrupole moment Q (Stone, IAEA, INDC(NDS)-0833, 2021).", "Spin–orbit coupling is left out, which can move the gradients at and beside Ir. In our tests it moved some heavy elements' by next to nothing, and Bi's in Bi₂Se₃ by over half."], "caution": "Some of these results are doubtful; see the notes after them.", "structure": {"cell": {"a": 6.846, "b": 6.839, "c": 6.902, "beta": 93.76}, "sites": [["La", "4i", 0.2435, 0, 0.3886], ["Y", "4g", 0, 0.2546, 0], ["Ir", "4i", 0.2177, 0, 0.7679]], "relaxed_in": "r²SCAN", "starting_structure": "a calculated one from the Alexandria database"}, "values": {"sites": {"La": {"Vzz_1e21_V_per_m2": 11.8, "asymmetry": 0.01, "isotope": "139La", "quadrupole_coupling_size_MHz": 58.6, "highest_NQR_line_MHz": 12.6}, "Y": {"Vzz_1e21_V_per_m2": -1.15, "asymmetry": 0.65}, "Ir": {"Vzz_1e21_V_per_m2": 32.0, "asymmetry": 0.06, "Vzz_axis": "towards a neighbouring La", "isotope": "191Ir", "quadrupole_coupling_size_MHz": 632, "highest_NQR_line_MHz": 316}}}, "ground_state": {"method": "r²SCAN", "program": "dft", "energy_above_hull_meV_per_atom": 45, "magnetic_order": "none"}, "notes_on_the_results": {"notes": ["By Löwdin's projections in the DFT code, Ir's d orbitals hold 8.10 electrons, and dxy + dx²−y² − (dxz + dyz)/2 − dz² is +0.08, with z along the axis of Vzz. These counts move charge from anions to cations, so they compare only between sites with like neighbours, and to about 0.03 electron. A positive imbalance makes Vzz more positive, but uneven p orbitals, which aren't counted, often outweigh it.", "The gradient at Ir is less sure than the known error says.", "At La and Y, a coarser mesh of k-points may change the gradient by up to a quarter, or by 0.04 × 10²¹ V/m² where it is small."]}, "run_times": {"this_property": ["r²SCAN single point with electric field gradients (6 atoms, 2,304 k-points): 61 s on 4 vCPUs (AMD EPYC).", "r²SCAN single point with electric field gradients on a coarser k-mesh as a check (6 atoms, 1,183 k-points): 1.8 min on 4 vCPUs (Intel Xeon).", "r²SCAN single point (6 atoms, 605 k-points): 32 s on 4 vCPUs (AMD EPYC).", "Together these used 13 vCPU-minutes."]}}